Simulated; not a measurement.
{"material": "amorphous SiO₂/largely crystalline HfO₂ with an oxide layer of 75% In and 25% Ge", "family": "dipole layers between amorphous silica and largely crystalline hafnia", "design": {"dopant": "Ge", "codopant": "In", "share": 75}, "added_cations_1e14_per_cm2": {"Ge": 1.81, "In": 5.44}, "method": "Learned potentials made this structure. NEP89 quenched the two films, and PET-MAD relaxed them, and then, with every mass set to 25 u, melted the middle of the stack at 5000 K, held it at 3200 K for 4.5 ps, cooled it to 1400 K in 9 ps and then to 100 K, and relaxed it. r²SCAN at 500 eV (PAW, Γ point, dipole correction) then relaxed it for up to 12 steps, towards 0.12 eV/Å. Atoms tagged 0 stayed where the potentials put them, and those tagged 2 moved as one body. The undoped stacks' and crystalline oxides' values were calculated beforehand in the DFT code, with the same PAW files. A threshold shift is the vacuum step of a blank, which is the same stack with a layer of HfO₂, less this stack's.", "check_against_measurements": "This method missed its check: for six elements, differences between mean shifts were 0.32 V off, where 0.25 was allowed and predicting no change gives 0.44. That supports a large change's direction, and not its size. The other quantities are unchecked. No measured shift was compared for Ge. No measured shift was compared for In.", "limits": "There is no silicon channel, gate metal or fixed charge, and the layer was put at the interface by hand. The potentials have no explicit long-range electrostatics. PET-MAD's energies favour large dipoles more than r²SCAN's do, so it probably exaggerates differences between layers. The slab's free faces can set its gap. The melt's height is fixed by an assumed volume for each oxide, which the added thickness mostly repeats.", "note": "This is one small glass. Its step scatters from glass to glass by 0.6 to 1.2 V, depending on the layer, so only the mean of many is a prediction. A state's shares are as the DFT code divides it among the atoms, and another division would give other shares.", "zero_of_the_shifts": "The blank only adds HfO₂ to HfO₂, which should shift nothing, yet its vacuum step lies 0.26 ± 0.05 V from that of the stack with no layer, for an unknown cause. So the zero of these shifts is unsure by about that much, and those from the blank were mostly more negative than the measured ones. This layer's mean shift is negative from the blank and positive from the stack with no layer, so the calculation doesn't show which way it moves a threshold.", "threshold_shift_of_all_cells_V": {"mean": -0.143, "standard_error": 0.076, "cells": 127, "mean_from_the_stack_with_no_layer": 0.118}, "r2SCAN": {"vacuum_step_hafnia_less_silica_eV": -1.408, "slab_gap_eV": 2.093, "highest_filled_state_shares": {"O": 0.95, "Si": 0.03, "Hf": 0.0, "In": 0.03, "Ge": 0.0}, "lowest_empty_state_shares": {"O": 0.54, "Si": 0.02, "Hf": 0.06, "In": 0.35, "Ge": 0.03}, "threshold_shift_V": -0.136, "largest_force_left_eV_per_angstrom": 0.078, "dopants": {"Ge": {"effective_coordination_number": 3.91, "oxygen_bond_angstrom": 1.744, "share_of_its_oxygens_on_Si": 0.0, "share_of_its_oxygens_on_Hf": 0.57}, "In": {"effective_coordination_number": 4.52, "oxygen_bond_angstrom": 2.122, "share_of_its_oxygens_on_Si": 0.32, "share_of_its_oxygens_on_Hf": 0.64}}, "Si_O_Si_bridges": 41, "oxygens_on_one_Si": 14, "O_O_bonds": 0}, "structure_from_the_learned_potentials": {"cell_angstrom": [10.5, 10.5, 29.0], "elements": "O Si Si Si O O O Si O O O O O O O Si O O Si Si O O Si O O Si O O Si O Si O Si O Si O O O Si O O O O O Si Si O O O Si O O O O Si O O Si O O O O O Si O Si O Si Si Si O O O O O Hf O Hf O O Hf Hf Hf Hf Hf O O O Hf O O O O Hf O Hf O O O O O O O O O O O O O Hf O Hf Hf O Hf Hf O O O O Hf Hf O O O Hf O O Hf O Hf Hf Hf O O O Hf O O O O Hf O O O In In O O In O O In O O In O O O Ge O O O In Ge", "tags": "111010100110101011000100100011101000011111101111011010101000010100111010111121111111212121222221221212221222122122211111211122211122221122122121111111111111111111111", "positions_angstrom": [[3.201, 8.579, 18.292], [6.722, 9.911, 10.243], [4.068, 9.478, 17.302], [6.634, 8.382, 7.422], [3.856, 5.708, 12.597], [3.826, 2.789, 8.737], [7.111, 0.983, 10.026], [9.465, 2.589, 8.189], [0.504, 2.255, 7.726], [8.787, 7.246, 12.824], [1.77, 7.505, 9.961], [0.215, 10.23, 7.683], [7.592, 9.268, 11.456], [9.564, 5.928, 6.002], [5.185, 9.9, 10.717], [0.152, 10.073, 6.048], [2.499, 3.924, 10.936], [7.52, 3.627, 10.782], [8.408, 1.641, 5.753], [4.251, 2.934, 7.197], [5.741, 6.997, 7.423], [2.937, 2.144, 13.981], [5.97, 5.375, 7.344], [7.142, 5.053, 6.281], [6.098, 5.974, 11.176], [5.689, 0.572, 6.015], [8.088, 7.968, 6.878], [10.138, 7.206, 8.312], [2.134, 0.576, 11.294], [2.89, 9.766, 11.919], [6.28, 4.566, 10.378], [8.391, 1.663, 7.387], [3.659, 2.986, 10.31], [6.766, 9.087, 8.864], [2.854, 0.858, 6.06], [1.548, 0.157, 5.388], [4.211, 0.313, 5.345], [1.347, 0.611, 9.885], [0.139, 7.281, 9.85], [8.48, 3.952, 13.405], [5.036, 3.625, 10.848], [9.634, 9.709, 13.132], [4.895, 8.068, 12.535], [4.683, 4.481, 6.898], [8.99, 8.644, 12.019], [5.992, 0.624, 14.475], [6.79, 9.793, 14.735], [9.398, 2.237, 9.749], [3.076, 2.492, 6.135], [8.074, 2.118, 10.653], [10.373, 5.882, 10.602], [6.43, 4.784, 8.78], [9.913, 8.508, 10.701], [9.149, 4.119, 7.793], [5.286, 6.491, 12.534], [2.651, 0.53, 7.67], [4.98, 0.24, 13.233], [9.586, 7.378, 6.779], [9.504, 0.503, 5.354], [8.792, 3.213, 5.354], [6.974, 1.133, 5.164], [3.381, 1.607, 11.1], [6.045, 9.573, 6.509], [8.447, 2.38, 13.539], [5.433, 1.809, 7.051], [8.686, 4.574, 6.299], [0.981, 0.982, 12.369], [0.137, 0.393, 13.609], [4.506, 9.592, 12.138], [1.196, 0.878, 8.304], [9.806, 1.744, 14.303], [10.424, 8.464, 5.882], [8.488, 2.268, 20.098], [3.079, 6.033, 17.644], [1.481, 4.932, 19.865], [6.555, 9.036, 19.687], [10.098, 1.132, 22.021], [6.355, 3.215, 16.444], [4.514, 5.328, 19.823], [10.452, 4.687, 17.664], [3.005, 0.787, 15.366], [10.264, 3.873, 19.575], [1.7, 1.299, 18.341], [6.611, 5.822, 19.584], [6.598, 4.911, 23.409], [3.429, 0.502, 17.579], [4.85, 8.863, 23.774], [2.953, 3.237, 17.894], [4.85, 7.495, 22.303], [8.942, 9.98, 16.528], [3.094, 3.661, 21.824], [6.598, 6.379, 22.015], [10.102, 3.66, 21.827], [10.098, 4.91, 23.412], [3.096, 1.132, 22.018], [8.171, 5.829, 14.062], [4.845, 3.614, 23.774], [1.351, 8.86, 23.775], [6.994, 6.793, 17.921], [10.097, 6.38, 22.019], [7.082, 1.941, 14.362], [1.35, 3.613, 23.786], [1.347, 0.803, 23.836], [8.348, 0.806, 23.835], [5.101, 7.62, 20.106], [8.345, 6.058, 23.833], [6.605, 3.659, 21.826], [4.849, 0.804, 23.828], [4.686, 2.505, 20.237], [4.849, 2.245, 22.303], [6.606, 8.908, 21.82], [3.191, 3.858, 19.827], [1.348, 7.495, 22.301], [1.347, 6.056, 23.833], [8.349, 7.497, 22.301], [8.873, 5.895, 17.303], [8.434, 9.79, 19.338], [5.665, 9.18, 17.637], [6.238, 6.127, 13.785], [1.467, 2.341, 20.075], [10.098, 10.157, 23.407], [3.123, 6.99, 19.412], [1.377, 7.595, 20.189], [4.719, 4.231, 15.885], [3.1, 6.38, 22.019], [6.601, 10.16, 23.405], [10.1, 8.909, 21.819], [7.32, 1.729, 17.576], [6.553, 2.217, 19.52], [8.021, 7.454, 20.227], [1.348, 2.248, 22.31], [8.35, 2.249, 22.308], [3.097, 10.156, 23.405], [8.353, 3.614, 23.785], [1.515, 1.745, 16.353], [1.333, 5.149, 13.108], [3.097, 4.909, 23.41], [6.602, 1.131, 22.016], [10.012, 7.534, 17.709], [4.85, 6.057, 23.836], [8.352, 8.863, 23.777], [9.016, 0.694, 18.104], [3.098, 8.908, 21.818], [10.025, 5.206, 15.192], [1.314, 7.496, 14.985], [3.072, 3.889, 13.142], [1.869, 5.887, 11.184], [5.091, 1.389, 15.609], [3.77, 9.409, 15.715], [0.212, 3.319, 16.101], [8.538, 5.031, 19.276], [7.737, 4.549, 16.025], [10.102, 8.47, 19.597], [8.477, 7.219, 15.611], [5.977, 0.349, 19.606], [10.464, 8.681, 15.954], [0.457, 10.29, 18.532], [8.466, 1.606, 12.134], [2.038, 4.537, 15.503], [3.295, 4.577, 16.786], [1.089, 10.266, 14.772], [10.278, 2.302, 18.064], [6.209, 3.922, 18.354], [7.18, 8.651, 16.321], [1.079, 5.854, 14.667]]}, "structure_after_r2SCAN": {"cell_angstrom": [10.5, 10.5, 29.0], "elements": "O Si Si Si O O O Si O O O O O O O Si O O Si Si O O Si O O Si O O Si O Si O Si O Si O O O Si O O O O O Si Si O O O Si O O O O Si O O Si O O O O O Si O Si O Si Si Si O O O O O Hf O Hf O O Hf Hf Hf Hf Hf O O O Hf O O O O Hf O Hf O O O O O O O O O O O O O Hf O Hf Hf O Hf Hf O O O O Hf Hf O O O Hf O O Hf O Hf Hf Hf O O O Hf O O O O Hf O O O In In O O In O O In O O In O O O Ge O O O In Ge", "tags": "111010100110101011000100100011101000011111101111011010101000010100111010111121111111212121222221221212221222122122211111211122211122221122122121111111111111111111111", "positions_angstrom": [[3.107, 8.53, 18.297], [6.698, 9.91, 10.236], [3.979, 9.415, 17.294], [6.634, 8.382, 7.422], [3.818, 5.682, 12.562], [3.826, 2.789, 8.737], [7.083, 0.979, 10.014], [9.465, 2.589, 8.189], [0.504, 2.255, 7.726], [8.716, 7.207, 12.798], [1.774, 7.542, 9.964], [0.215, 10.23, 7.683], [7.561, 9.255, 11.444], [9.564, 5.928, 6.002], [5.158, 9.896, 10.704], [0.152, 10.073, 6.048], [2.473, 3.925, 10.914], [7.498, 3.614, 10.782], [8.408, 1.641, 5.753], [4.251, 2.934, 7.197], [5.741, 6.997, 7.423], [2.903, 2.114, 13.981], [5.97, 5.375, 7.344], [7.142, 5.053, 6.281], [6.077, 5.962, 11.169], [5.689, 0.572, 6.015], [8.088, 7.968, 6.878], [10.138, 7.206, 8.312], [2.104, 0.572, 11.299], [2.859, 9.756, 11.903], [6.264, 4.555, 10.372], [8.391, 1.663, 7.387], [3.639, 2.983, 10.306], [6.766, 9.087, 8.864], [2.854, 0.858, 6.06], [1.548, 0.157, 5.388], [4.211, 0.313, 5.345], [1.327, 0.618, 9.886], [0.149, 7.286, 9.844], [8.413, 3.902, 13.417], [5.019, 3.618, 10.843], [9.585, 9.657, 13.131], [4.856, 8.047, 12.506], [4.683, 4.481, 6.898], [8.948, 8.608, 12.006], [5.934, 0.578, 14.473], [6.715, 9.737, 14.738], [9.38, 2.233, 9.747], [3.076, 2.492, 6.135], [8.05, 2.107, 10.64], [10.418, 5.877, 10.587], [6.43, 4.784, 8.78], [9.89, 8.483, 10.704], [9.149, 4.119, 7.793], [5.244, 6.47, 12.513], [2.651, 0.53, 7.67], [4.932, 0.207, 13.224], [9.586, 7.378, 6.779], [9.504, 0.503, 5.354], [8.792, 3.213, 5.354], [6.974, 1.133, 5.164], [3.342, 1.616, 11.114], [6.045, 9.573, 6.509], [8.39, 2.328, 13.53], [5.433, 1.809, 7.051], [8.686, 4.574, 6.299], [0.941, 0.945, 12.377], [0.08, 0.345, 13.603], [4.472, 9.573, 12.117], [1.196, 0.878, 8.304], [9.744, 1.686, 14.293], [10.424, 8.464, 5.882], [8.388, 2.182, 20.089], [2.982, 6.0, 17.609], [1.372, 4.857, 19.86], [6.448, 8.967, 19.689], [9.991, 1.048, 22.013], [6.271, 3.153, 16.441], [4.398, 5.253, 19.78], [10.342, 4.604, 17.664], [2.934, 0.739, 15.348], [10.158, 3.794, 19.57], [1.604, 1.221, 18.32], [6.498, 5.754, 19.567], [6.491, 4.827, 23.402], [3.34, 0.437, 17.566], [4.742, 8.779, 23.766], [2.862, 3.187, 17.885], [4.742, 7.411, 22.296], [8.831, 9.895, 16.528], [2.986, 3.577, 21.816], [6.491, 6.295, 22.007], [9.994, 3.576, 21.819], [9.99, 4.826, 23.404], [2.989, 1.047, 22.01], [8.105, 5.791, 14.041], [4.738, 3.53, 23.766], [1.243, 8.776, 23.768], [6.886, 6.71, 17.901], [9.99, 6.295, 22.011], [7.03, 1.877, 14.348], [1.243, 3.529, 23.778], [1.24, 0.718, 23.828], [8.241, 0.722, 23.827], [5.001, 7.538, 20.101], [8.237, 5.974, 23.825], [6.498, 3.574, 21.818], [4.742, 0.72, 23.82], [4.58, 2.434, 20.232], [4.741, 2.161, 22.295], [6.498, 8.824, 21.812], [3.083, 3.783, 19.823], [1.24, 7.41, 22.293], [1.24, 5.972, 23.825], [8.241, 7.413, 22.294], [8.771, 5.817, 17.307], [8.33, 9.732, 19.343], [5.569, 9.098, 17.642], [6.173, 6.089, 13.778], [1.363, 2.25, 20.062], [9.991, 10.073, 23.399], [3.013, 6.926, 19.391], [1.269, 7.532, 20.177], [4.645, 4.183, 15.887], [2.992, 6.296, 22.011], [6.493, 10.076, 23.398], [9.993, 8.825, 21.812], [7.22, 1.656, 17.578], [6.447, 2.144, 19.521], [7.911, 7.381, 20.21], [1.24, 2.163, 22.302], [8.243, 2.165, 22.3], [2.99, 10.072, 23.397], [8.246, 3.53, 23.777], [1.455, 1.704, 16.339], [1.304, 5.15, 13.091], [2.99, 4.825, 23.402], [6.494, 1.047, 22.008], [9.904, 7.46, 17.701], [4.742, 5.972, 23.828], [8.244, 8.779, 23.769], [8.905, 0.623, 18.092], [2.99, 8.824, 21.811], [9.952, 5.152, 15.177], [1.202, 7.459, 14.975], [3.004, 3.858, 13.127], [1.907, 5.909, 11.182], [5.034, 1.341, 15.607], [3.7, 9.354, 15.706], [0.125, 3.258, 16.081], [8.432, 4.955, 19.286], [7.664, 4.47, 16.024], [10.0, 8.412, 19.584], [8.376, 7.136, 15.605], [5.868, 0.276, 19.592], [10.382, 8.635, 15.976], [0.362, 10.206, 18.49], [8.428, 1.58, 12.116], [1.961, 4.492, 15.495], [3.214, 4.526, 16.782], [1.026, 10.221, 14.769], [10.185, 2.215, 18.039], [6.115, 3.844, 18.352], [7.066, 8.562, 16.303], [1.004, 5.811, 14.661]]}, "run_times": ["melt and quench of 2 cells with the learned potential PET-MAD, 64 runs (165 atoms): 2,403 to 6,592 s each on 4 vCPUs (AMD EPYC, Intel Xeon).", "r²SCAN relaxation, 128 runs (165 atoms): 144 to 1,420 s each on 16 vCPUs (AMD EPYC, Intel Xeon).", "HSE06 single point, 4 runs (165 atoms): 436 to 690 s each on 16 vCPUs (AMD EPYC, Intel Xeon)."]}